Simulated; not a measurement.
{"title": "First ligand exchange, on hydroxylated wurtzite ZnO(0001), with 5.6 bridging OH per nm²: In(acac)₃ binds at O–H and loses acac as Hacac", "sort": "first ligand exchange", "process": "Steps of this sort occur in a precursor's half-cycle of atomic layer deposition. These molecules and this surface are one of many combinations that were calculated for comparison, and need not be a working process.", "equation": "O–H* + In(acac)₃ → O–In(acac)₂* + Hacac", "notation": "A star marks what is bound to the surface. acac is acetylacetonato.", "surface": "hydroxylated wurtzite ZnO(0001), with 5.6 bridging OH per nm²", "molecules": ["In(acac)₃, tris(acetylacetonato)indium", "Hacac, acetylacetone (enol)"], "series": [{"series": "on several surfaces: In(acac)₃ binds at X–H and loses acac as Hacac", "what_changes": "the surface", "here": "hydroxylated wurtzite ZnO(0001), with 5.6 bridging OH per nm²"}, {"series": "on hydroxylated wurtzite ZnO(0001), with 5.6 bridging OH per nm²: InL₃ binds at O–H and loses L as HL", "what_changes": "the ligand L", "here": "acac"}], "method": {"slab": "The slab was cut from the bulk crystal, with 4 bilayers, of which the lowest 2 are held. It has one OH for every two top Zn, at places that were sought with the learned potential PET-MAD and ranked in r²SCAN+rVV10. Its back has H on half of the O, which fills its bands. The cell has r²SCAN+rVV10's own lattice constants. The slab is undoped, so the field of the crystal's spontaneous polarisation isn't screened by carriers. For this record DFT relaxed all but the 54 held atoms of the slab's 114 (Zn₄₈H₁₂O₅₄), in a periodic cell of 11.17 by 11.17 Å at 120° (1.08 nm²) that is 30 Å high.", "dft": "Plane-wave PAW DFT in our DFT code, with a cutoff of 540 eV (around which the plane waves fade out), the Γ point alone, Gaussian smearing of 0.01 eV and a dipole correction. Each gas is one molecule in a box, at the same cutoff. Structures were converged on r²SCAN+rVV10's own forces, to 0.03 eV/Å unless a doubt says otherwise, by our optimiser, in which a learned potential only chooses the next point. Each energy is then a single point with a search for lower electronic states, magnetic ones included. The values in HSE06-D3(BJ), rev-vdW-DF2, RPBE and ωB97M-V are such single points on r²SCAN+rVV10's structures, and not those methods' own minima or saddles. RPBE has no dispersion term, so can put a state that dispersion binds, as it does a large adsorbed molecule, far too high.", "search": "Paths were searched with the potential PET-MAD (PET-MAD-S 1.6, learned from r²SCAN without spin), with D3(BJ) added. From 16 choices of reacting atoms it relaxed 306 poses with the bonds half made, tried to climb from 46 of them to saddles, and drove the bonds from 20 other starts, and found 26 paths, repeats included. The choices were of these sorts: at an OH bonded to three Zn, with that group's own hydrogen; at an OH bonded to three Zn, with the proton of a neighbour, an OH bonded to three Zn; at an O atom bonded to four Zn, with the proton of a neighbour, an OH bonded to three Zn; at an OH bonded to three Zn, with that group's own hydrogen, from a start that also touches an O atom bonded to four Zn; at an OH bonded to three Zn, with that group's own hydrogen, from a start that also touches an OH bonded to three Zn. A second learned potential made 176 further searches for saddles and relaxed 200 poses of the adsorbed gas. 5 of the lowest paths were then tried in DFT. The record gives one that runs downhill from the gas if there is one, and otherwise the lowest, preferring those without side reactions. Each saddle has a negative curvature in DFT, and was followed down on both sides. A lower path, or another reaction altogether, may exist. Any barrier between the gas and the path's start wasn't searched for in DFT.", "zero_point_terms": "They are harmonic, from the vibrations of 14 atoms at and around the reacting bonds, with all the others held. Each is for r²SCAN+rVV10's own states, and needn't suit a method whose value is between others. None is given for a value whose free molecule isn't wholly among those atoms.", "warnings": "The optimiser's points go through the program's interface for dynamics, which can warn of a trajectory's energy whenever the search jumps to an unrelated structure. A real change of electronic state at a given structure shows against its single point, and is then listed as a doubt."}, "known_errors": ["This sort of step missed our check against measurements. Against 4 measured apparent activation energies, of silanes with silica's OH and of water with Al–CH₃, with zero-point terms added, r²SCAN+rVV10 was off by 0.27 eV on average (31% of their mean size), and too low in 2. On the same structures the error was 0.26 eV (30%) in HSE06-D3(BJ), 0.28 eV (33%) in rev-vdW-DF2, 0.48 eV (56%) in RPBE. Of 5 differences over 0.3 eV between those cases, r²SCAN+rVV10 had the right sign in 3, and was off by 0.45 eV (55%) on average. One reference was measured in supercritical CO₂, and one is our slope through two measured rates. No barrier of a metal precursor, or on a nitride, was checked. As a rough test of energies, one molecule's ligand exchanges in r²SCAN+rVV10 released this share of a whole cycle's measured heat, which includes the film's condensation: 72% for Al₂O₃.", "In 97 random steps of this kind, searched with one potential, a second search with twice the tries found a path more than 0.1 eV lower, or one with no barrier, in 16, where barriers averaged 0.9 eV. Three slower ones hadn't ended, and neither search can find a mechanism that wasn't among its routes.", "On our structures, mostly of non-metals, VASP's single points repeated 133 of r²SCAN+rVV10's barriers to 0.008 eV on average (1% of their mean size), and 159 reaction energies to 0.012 eV (1%). A finer k-mesh moved such values by under 0.01 eV on average (under 1%), and by 0.17 eV at most.", "Energies are electronic ones, extrapolated to no smearing, with no zero-point, thermal or entropy terms and no spin–orbit coupling. They hold for this slab and coverage, and the slab's size wasn't varied for this case."], "doubts": ["Some of these results are doubtful; see the notes after them."], "reacting_bonds": {"site_and_mechanism": "at an OH bonded to three Zn, with that group's own hydrogen", "bonds_to_form": ["H112–O132", "In115–O106"], "bonds_to_break": ["O106–H112"], "bonds_free_to_break_or_stay": ["In115–O132", "In115–O136"]}, "outcome": "One saddle was found on the path. The path's largest rise is from the path's start to the products apart.", "values": [{"quantity": "barrier", "definition": "The energy of the saddle less that of the path's start.", "eV": {"r²SCAN+rVV10": 1.0, "HSE06-D3(BJ)": 1.09, "rev-vdW-DF2": 0.85, "RPBE": 0.85, "ωB97M-V": 1.02}, "agreement": "The slab's 4 methods with dispersion span 0.24 eV, or 24% of r²SCAN+rVV10's value.", "zero_point_term_to_add_eV": {"r²SCAN+rVV10": -0.02}}, {"quantity": "saddle's energy from the gas", "definition": "The energy of the saddle less that of the reactants apart. It's negative where the saddle lies below the gas's level.", "eV": {"r²SCAN+rVV10": -1.82, "HSE06-D3(BJ)": -1.88, "rev-vdW-DF2": -1.33, "RPBE": 1.7, "ωB97M-V": -1.81}, "agreement": "The slab's 4 methods with dispersion agree on the sign, and span 0.55 eV, or 30% of r²SCAN+rVV10's value. RPBE, without dispersion, has the opposite sign to r²SCAN+rVV10."}, {"quantity": "reverse barrier", "definition": "The energy of the saddle less that of the path's end.", "eV": {"r²SCAN+rVV10": 0.09, "HSE06-D3(BJ)": 0.09, "rev-vdW-DF2": 0.14, "RPBE": 0.2, "ωB97M-V": 0.05}, "agreement": "The slab's 4 methods with dispersion span 0.09 eV.", "zero_point_term_to_add_eV": {"r²SCAN+rVV10": -0.02}}, {"quantity": "largest rise", "definition": "Each method's own largest rise from one state to a later one, between the reactants and the products, among the states that it calculated. In r²SCAN+rVV10 it's from the path's start to the products apart.", "eV": {"r²SCAN+rVV10": 2.11, "HSE06-D3(BJ)": 2.04, "rev-vdW-DF2": 1.65, "RPBE": 1.7, "ωB97M-V": 2.22}, "agreement": "The slab's 4 methods with dispersion span 0.57 eV, or 27% of r²SCAN+rVV10's value."}, {"quantity": "adsorption energy", "definition": "The energy of the path's start less that of the reactants apart. It's negative where the gas binds. The value includes a change in the gas, in which In115–O118 and In115–O132 parted. Only places near the reacting sites were searched.", "eV": {"r²SCAN+rVV10": -2.82, "HSE06-D3(BJ)": -2.96, "rev-vdW-DF2": -2.19, "RPBE": 0.85, "ωB97M-V": -2.83}, "agreement": "The slab's 4 methods with dispersion agree on the sign, and span 0.77 eV, or 27% of r²SCAN+rVV10's value. RPBE, without dispersion, has the opposite sign to r²SCAN+rVV10."}, {"quantity": "reaction energy", "definition": "The energy of the products apart less that of the reactants apart. It's negative where the step releases energy. The surface after was relaxed from this path's end, and may not be in its lowest form.", "eV": {"r²SCAN+rVV10": -0.7, "HSE06-D3(BJ)": -0.92, "rev-vdW-DF2": -0.54, "RPBE": 0.95, "ωB97M-V": -0.61}, "agreement": "The slab's 4 methods with dispersion agree on the sign, and span 0.38 eV, or 54% of r²SCAN+rVV10's value. RPBE, without dispersion, has the opposite sign to r²SCAN+rVV10."}, {"quantity": "reaction energy to the lowest product found", "definition": "The same equation's energy, to the lowest product of a separate search over sites and conformers, which a learned potential proposed and DFT relaxed. No path to that product was calculated. This case's series take this value. Its route or site, before it relaxed: at an OH bonded to three Zn, with that group's own hydrogen, from a start that also touches an OH bonded to three Zn. In it O103 is bonded to Zn97, In115, Zn92 and Zn95; O106 is bonded to H112, Zn102 and In115; In115 is bonded to O103, O150, O106, O118, O122 and O146.", "eV": {"r²SCAN+rVV10": -0.86, "HSE06-D3(BJ)": -1.07, "rev-vdW-DF2": -0.73, "RPBE": 0.47, "ωB97M-V": -0.83}, "agreement": "The slab's 4 methods with dispersion agree on the sign, and span 0.34 eV, or 40% of r²SCAN+rVV10's value. RPBE, without dispersion, has the opposite sign to r²SCAN+rVV10."}, {"quantity": "reaction energy before anything leaves", "definition": "The energy of the path's end less that of the reactants apart.", "eV": {"r²SCAN+rVV10": -1.91, "HSE06-D3(BJ)": -1.97, "rev-vdW-DF2": -1.47, "RPBE": 1.5, "ωB97M-V": -1.86}, "agreement": "The slab's 4 methods with dispersion agree on the sign, and span 0.50 eV, or 26% of r²SCAN+rVV10's value. RPBE, without dispersion, has the opposite sign to r²SCAN+rVV10."}, {"quantity": "desorption energy of what leaves", "definition": "The energy of the products apart less that of the path's end. It includes the surface's relaxation afterwards, and no barrier to it was searched for.", "eV": {"r²SCAN+rVV10": 1.21, "HSE06-D3(BJ)": 1.05, "rev-vdW-DF2": 0.93, "RPBE": -0.54, "ωB97M-V": 1.24}, "agreement": "The slab's 4 methods with dispersion agree on the sign, and span 0.31 eV, or 26% of r²SCAN+rVV10's value. RPBE, without dispersion, has the opposite sign to r²SCAN+rVV10."}], "notes": ["No rate is given, since the barrier or the vibrations that were calculated don't support one."], "states": {"about": "All of these are r²SCAN+rVV10's, unless a key names another method. An atom's number is its place in the cell, and a bonded neighbour is any atom within about 1.3 times the sum of the covalent radii, which at a saddle can be a mere contact. Energies count from the surface before the step, with any arriving gas far away. An imaginary wavenumber is from DFT's curvature along a direction that the optimiser's model gave, so its size is a lower limit. Stiff vibrations are the harmonic ones above 1300 cm⁻¹, of the atoms around the reacting bonds alone. A slab's gap and edges are those of the whole thin slab at its k-points, surface states and underside included, so they aren't the material's own. Where a molecule has no bound empty level, its LUMO is a state of its box. The dipole is the whole cell's, and is positive where its positive end is on top.", "in_order": [{"state": "the surface before the step", "is": "a minimum", "lengths_Å": {"O106–H112": 0.96}, "stiff_vibrations_per_cm": [3830], "bonded_neighbours_Å": {"O106": "H112 0.96, Zn102 2.09, Zn92 2.20, Zn94 2.21", "H112": "O106 0.96"}, "bader_charges_e": {"O106": -1.25, "H112": 0.54}, "gap_eV": {"r²SCAN+rVV10": 1.57, "HSE06-D3(BJ)": 2.86}, "band_edges_from_the_vacuum_eV": {"r²SCAN+rVV10": {"highest_filled": -4.23, "lowest_empty": -2.67}, "HSE06-D3(BJ)": {"highest_filled": -4.99, "lowest_empty": -2.13}}, "dipole_e_Å": 0.35}, {"state": "the arriving gas", "is": "a molecule of InC₁₅H₂₁O₆", "lengths_Å": {"In115–O132": 2.14, "In115–O136": 2.14}, "stiff_vibrations_per_cm": [1427, 1572], "bonded_neighbours_Å": {"In115": "O136 2.14, O146 2.14, O150 2.14, O132 2.14, O122 2.14, O118 2.14", "O132": "C131 1.27, In115 2.14", "O136": "C134 1.27, In115 2.14"}, "bader_charges_e": {"In115": 2.09, "O132": -1.23, "O136": -1.23}, "homo_lumo_gap_eV": {"r²SCAN+rVV10": 3.78, "HSE06-D3(BJ)": 4.6}}, {"state": "the path's start", "is": "a minimum", "energy_eV": -2.82, "lengths_Å": {"H112–O132": 1.88, "In115–O106": 2.08, "O106–H112": 0.98, "In115–O132": 3.67, "In115–O136": 2.15}, "stiff_vibrations_per_cm": [1439, 1565, 3529], "bonded_neighbours_Å": {"O106": "H112 0.98, Zn102 1.97, In115 2.08", "H112": "O106 0.98", "In115": "O106 2.08, O105 2.11, O146 2.15, O136 2.15, O150 2.15, O122 2.31", "O132": "C131 1.27, Zn92 2.07", "O136": "C134 1.26, In115 2.15"}, "bader_charges_e": {"O106": -1.26, "H112": 0.6, "In115": 2.07, "O132": -1.24, "O136": -1.27, "sum over the atoms from the gas": -0.16}, "gap_eV": {"r²SCAN+rVV10": 1.66, "HSE06-D3(BJ)": 2.97}, "dipole_e_Å": 0.02, "other_bonds_since_the_reactants": "Zn91–O118, Zn92–O132, Zn94–O122 and O105–In115 formed, and Zn91–O105, Zn91–O108, Zn92–O106, Zn94–O105, Zn94–O106, Zn96–O104 and In115–O118 parted"}, {"state": "the saddle", "is": "a saddle", "energy_eV": -1.82, "lengths_Å": {"H112–O132": 1.0, "In115–O106": 2.03, "O106–H112": 1.98, "In115–O132": 3.85, "In115–O136": 2.26}, "angles_deg": {"O106–H112–O132": 140, "In115–O132–H112": 6, "H112–O106–In115": 91, "O132–In115–O106": 45, "O136–In115–O106": 83}, "imaginary_wavenumber_per_cm": 75, "stiff_vibrations_per_cm": [1348, 1424, 1581, 3195], "bonded_neighbours_Å": {"O106": "Zn102 2.00, Zn94 2.14, In115 2.03", "H112": "O132 1.00", "In115": "O106 2.03, O105 2.13, O146 2.15, O150 2.15, O122 2.23, O136 2.26", "O132": "H112 1.00, C131 1.32", "O136": "C134 1.25, In115 2.26"}, "bader_charges_e": {"O106": -1.26, "H112": 0.65, "In115": 2.02, "O132": -1.21, "O136": -1.25}, "gap_eV": {"r²SCAN+rVV10": 1.65, "HSE06-D3(BJ)": 2.96}, "dipole_e_Å": 0.34, "other_bonds_since_the_reactants": "Zn91–O118 and O105–In115 formed, and Zn91–O105, Zn91–O108, Zn94–O105, Zn96–O104 and In115–O118 parted"}, {"state": "the path's end", "is": "a minimum", "energy_eV": -1.91, "lengths_Å": {"H112–O132": 1.01, "In115–O106": 2.02, "O106–H112": 2.7, "In115–O132": 4.08, "In115–O136": 2.32}, "stiff_vibrations_per_cm": [1340, 1509, 1552, 2937], "bonded_neighbours_Å": {"O106": "Zn102 2.02, Zn94 2.13, Zn92 2.25, In115 2.02", "H112": "O132 1.01", "In115": "O106 2.02, O105 2.14, O150 2.15, O146 2.16, O122 2.21, O136 2.32", "O132": "H112 1.01, C131 1.31", "O136": "C134 1.27, In115 2.32"}, "bader_charges_e": {"O106": -1.26, "H112": 0.65, "In115": 2.02, "O132": -1.2, "O136": -1.24}, "gap_eV": {"r²SCAN+rVV10": 1.64, "HSE06-D3(BJ)": 2.95}, "dipole_e_Å": 0.43, "other_bonds_since_the_reactants": "Zn91–O118 and O105–In115 formed, and Zn91–O105, Zn91–O108, Zn94–O105, Zn96–O104 and In115–O118 parted"}, {"state": "the surface after the step", "is": "a minimum", "lengths_Å": {"In115–O106": 1.99}, "bonded_neighbours_Å": {"O106": "In115 1.99, Zn102 2.01, Zn92 2.20, Zn94 2.30", "In115": "O106 1.99, O105 2.09, O150 2.11, O146 2.15, O122 2.22"}, "bader_charges_e": {"O106": -1.25, "In115": 1.95}, "gap_eV": {"r²SCAN+rVV10": 1.62, "HSE06-D3(BJ)": 2.93}, "band_edges_from_the_vacuum_eV": {"r²SCAN+rVV10": {"highest_filled": -4.29, "lowest_empty": -2.67}, "HSE06-D3(BJ)": {"highest_filled": -5.1, "lowest_empty": -2.17}}, "dipole_e_Å": 0.31, "other_bonds_since_the_reactants": "Zn91–O118 and O105–In115 formed, and Zn91–O105, Zn91–O108, Zn94–O105, Zn96–O104 and In115–O118 parted"}, {"state": "the leaving gas", "is": "a molecule of C₅H₈O₂", "lengths_Å": {"H112–O132": 1.03}, "stiff_vibrations_per_cm": [1335, 1554, 1634, 2591], "bonded_neighbours_Å": {"H112": "O132 1.03", "O132": "H112 1.03, C131 1.31", "O136": "C134 1.25"}, "bader_charges_e": {"H112": 0.64, "O132": -1.2, "O136": -1.2}, "homo_lumo_gap_eV": {"r²SCAN+rVV10": 4.08, "HSE06-D3(BJ)": 4.95}}]}, "structures": {"about": "Positions in Å of the reacting groups and the atoms that hold them, with the vacuum along +z. The slab is periodic in its plane, so two bonded atoms may be printed a cell apart. The minima and saddles are r²SCAN+rVV10's.", "the path's start": "Zn91 0.86 1.56 15.31; Zn92 0.82 8.16 15.60; Zn94 0.84 4.81 15.44; Zn102 -1.98 6.41 15.37; O105 -1.73 3.15 17.32; O106 -1.56 6.48 17.29; H112 -0.77 7.03 17.44; In115 -1.18 4.83 18.49; C116 2.28 0.39 18.65; C117 1.76 1.70 18.12; O118 0.73 1.65 17.36; C119 2.38 2.89 18.51; C120 1.92 4.19 18.29; C121 2.64 5.31 18.96; O122 0.89 4.48 17.55; H123 1.50 -0.07 19.27; H124 3.19 0.49 19.24; H125 2.45 -0.31 17.82; H126 3.23 2.79 19.17; H127 1.94 6.07 19.27; H128 3.23 4.95 19.81; H129 3.34 5.75 18.23; C130 2.29 9.51 18.34; C131 1.25 8.45 18.55; O132 1.00 7.65 17.60; C133 0.60 8.42 19.80; C134 -0.20 7.39 20.33; C135 -0.94 7.64 21.62; O136 -0.30 6.23 19.85; H137 2.07 10.07 17.43; H138 2.38 10.21 19.17; H139 3.26 9.02 18.17; H140 0.79 9.27 20.45; H141 -0.78 8.63 22.03; H142 -2.01 7.50 21.42; H143 -0.66 6.88 22.35; C144 -5.17 4.10 20.17; C145 -3.68 3.99 20.01; O146 -3.14 4.94 19.35; C147 -3.00 2.91 20.60; C148 -1.62 2.66 20.57; C149 -1.10 1.43 21.25; O150 -0.73 3.37 20.01; H151 -5.59 4.55 19.27; H152 -5.64 3.14 20.39; H153 -5.39 4.78 20.99; H154 -3.61 2.19 21.13; H155 -1.83 0.96 21.91; H156 -0.19 1.68 21.81; H157 -0.81 0.71 20.48", "the saddle": "Zn91 0.88 1.62 15.34; Zn92 0.71 8.12 15.51; Zn94 0.72 4.97 15.51; Zn102 -1.86 6.35 15.41; O105 -1.57 3.14 17.33; O106 -0.43 6.22 16.81; H112 0.95 7.11 17.91; In115 -0.81 4.88 18.29; C116 2.31 0.04 18.57; C117 1.89 1.43 18.19; O118 0.88 1.53 17.42; C119 2.58 2.52 18.72; C120 2.22 3.87 18.57; C121 2.96 4.92 19.33; O122 1.28 4.26 17.80; H123 1.49 -0.45 19.11; H124 3.21 0.03 19.19; H125 2.48 -0.56 17.67; H126 3.40 2.30 19.39; H127 2.26 5.65 19.72; H128 3.56 4.50 20.13; H129 3.62 5.44 18.61; C130 2.47 9.90 18.46; C131 1.56 8.76 18.72; O132 1.68 7.79 17.83; C133 0.67 8.75 19.77; C134 -0.12 7.61 20.13; C135 -1.18 7.73 21.18; O136 0.08 6.50 19.59; H137 2.20 10.37 17.51; H138 2.42 10.66 19.24; H139 3.49 9.53 18.34; H140 0.60 9.64 20.37; H141 -1.23 8.71 21.63; H142 -2.14 7.48 20.71; H143 -1.00 6.97 21.95; C144 -4.89 4.91 19.86; C145 -3.42 4.62 19.80; O146 -2.74 5.41 19.06; C147 -2.91 3.56 20.56; C148 -1.57 3.15 20.66; C149 -1.22 1.98 21.54; O150 -0.58 3.68 20.06; H151 -5.28 5.00 18.84; H152 -5.43 4.16 20.42; H153 -5.05 5.88 20.33; H154 -3.62 2.99 21.14; H155 -2.06 1.64 22.14; H156 -0.39 2.26 22.19; H157 -0.88 1.16 20.90", "the path's end": "Zn91 0.86 1.62 15.35; Zn92 0.66 8.03 15.61; Zn94 0.74 4.97 15.42; Zn102 -1.86 6.36 15.35; O105 -1.47 3.35 17.35; O106 -0.33 6.32 16.67; H112 1.54 7.34 18.32; In115 -0.63 5.11 18.25; C116 2.23 0.00 18.53; C117 1.85 1.42 18.19; O118 0.83 1.58 17.43; C119 2.60 2.47 18.74; C120 2.32 3.84 18.61; C121 3.18 4.82 19.33; O122 1.39 4.31 17.88; H123 1.39 -0.48 19.04; H124 3.12 -0.05 19.17; H125 2.41 -0.57 17.62; H126 3.43 2.19 19.38; H127 2.55 5.52 19.88; H128 3.87 4.33 20.02; H129 3.75 5.38 18.58; C130 2.55 10.38 18.47; C131 1.82 9.13 18.78; O132 2.10 8.12 17.99; C133 0.91 9.02 19.82; C134 0.23 7.80 20.07; C135 -0.83 7.72 21.12; O136 0.51 6.77 19.40; H137 2.28 10.71 17.46; H138 2.34 11.18 19.17; H139 3.62 10.17 18.43; H140 0.71 9.88 20.43; H141 -0.84 8.59 21.78; H142 -1.79 7.63 20.62; H143 -0.70 6.80 21.70; C144 -4.67 5.82 19.85; C145 -3.27 5.30 19.79; O146 -2.50 5.91 18.98; C147 -2.90 4.22 20.61; C148 -1.62 3.66 20.74; C149 -1.41 2.52 21.69; O150 -0.58 4.04 20.12; H151 -5.17 5.62 18.89; H152 -5.25 5.38 20.66; H153 -4.65 6.91 19.95; H154 -3.68 3.80 21.24; H155 -2.31 2.26 22.25; H156 -0.60 2.76 22.37; H157 -1.09 1.65 21.11"}, "notes_on_the_results": {"doubts": ["In the saddle the molecule comes within 2.2 Å of its periodic image, so the values are those of a crowded layer.", "The path starts where In115–O118 and In115–O132 parted already. No path up to there was converged, so a higher saddle may come first."]}, "run_times": ["search for the step's paths with the learned potential PET-MAD and D3(BJ) (157 atoms): 8,947 s on 16 vCPUs (Intel Xeon).", "first guesses at the step's saddles with the learned potential PET-MAD and D3(BJ) (157 atoms): 839 s on 16 vCPUs (AMD EPYC).", "searches for saddles and their ends with a learned potential, and not DFT, 3 runs (157 atoms): 51 to 772 s each on one shared H100.", "turning groups about their bonds, with no energies: 4 s on 4 vCPUs (AMD EPYC).", "relaxations with a learned potential, and not DFT, 2 runs (142 to 157 atoms): 43 to 92 s each on one shared H100.", "checks of the proposed structures with the learned potential PET-MAD and D3(BJ), 2 runs (157 atoms): 191 to 983 s each on 8 vCPUs (AMD EPYC).", "r²SCAN+rVV10 relaxation in our DFT code, with the learned potential PET-MAD choosing the steps, 8 runs (114 to 157 atoms): 47 to 231 s each on 16 vCPUs (AMD EPYC, Intel Xeon).", "r²SCAN+rVV10 single point in our DFT code, with a search for lower electronic states, 11 runs (114 to 157 atoms): 52 to 207 s each on 16 vCPUs (AMD EPYC, Intel Xeon).", "r²SCAN+rVV10 relaxation of a molecule in our DFT code, with the learned potential PET-MAD choosing the steps (43 atoms): 58 s on 16 vCPUs (AMD EPYC).", "r²SCAN+rVV10 single point of a molecule in our DFT code, with a search for lower electronic states (43 atoms): 44 s on 16 vCPUs (AMD EPYC).", "r²SCAN+rVV10 search for saddles and their ends in our DFT code, with the learned potential PET-MAD choosing the steps, 3 runs (157 atoms): 1,797 to 11,943 s each on 16 vCPUs (AMD EPYC, Intel Xeon).", "search for the lowest product with the learned potential PET-MAD and D3(BJ) (157 atoms): 656 s on 16 vCPUs (Intel Xeon).", "r²SCAN+rVV10 relaxation of a molecule in our DFT code, with the learned potential PET-MAD choosing the steps, 2 runs (15 atoms): 68 to 70 s each on 8 vCPUs (Intel Xeon).", "r²SCAN+rVV10 single point of a molecule in our DFT code, with a search for lower electronic states, 2 runs (15 atoms): 27 to 90 s each on 8 vCPUs (AMD EPYC, Intel Xeon).", "rev-vdW-DF2 single point in our DFT code, with a search for lower electronic states, 2 runs (114 to 142 atoms): 47 to 60 s each on 16 vCPUs (AMD EPYC).", "RPBE single point in our DFT code, with a search for lower electronic states, 2 runs (114 to 142 atoms): 37 to 77 s each on 16 vCPUs (AMD EPYC, Intel Xeon).", "HSE06-D3(BJ) single point in our DFT code, with a search for lower electronic states (142 atoms): 30 s on one H100.", "ωB97M-V single point in our DFT code, with a search for lower electronic states (142 atoms): 30 s on one H100.", "rev-vdW-DF2 single point of a molecule in our DFT code, with a search for lower electronic states (43 atoms): 54 s on 16 vCPUs (Intel Xeon).", "RPBE single point of a molecule in our DFT code, with a search for lower electronic states (43 atoms): 48 s on 16 vCPUs (Intel Xeon).", "HSE06-D3(BJ) single point of a molecule in our DFT code, with a search for lower electronic states (43 atoms): 149 s on 16 vCPUs (Intel Xeon).", "ωB97M-V single point of a molecule in our DFT code, with a search for lower electronic states (43 atoms): 689 s on 16 vCPUs (Intel Xeon).", "rev-vdW-DF2 single point of a molecule in our DFT code, with a search for lower electronic states (15 atoms): 33 s on 8 vCPUs (AMD EPYC 9755).", "RPBE single point of a molecule in our DFT code, with a search for lower electronic states (15 atoms): 55 s on 8 vCPUs (Intel Xeon).", "HSE06-D3(BJ) single point of a molecule in our DFT code, with a search for lower electronic states (15 atoms): 80 s on 8 vCPUs (AMD EPYC 9755).", "ωB97M-V single point of a molecule in our DFT code, with a search for lower electronic states (15 atoms): 273 s on 8 vCPUs (Intel Xeon).", "HSE06-D3(BJ) single point in our DFT code, with a search for lower electronic states (114 atoms): 17 s on one H200.", "ωB97M-V single point in our DFT code, with a search for lower electronic states (114 atoms): 24 s on one H200.", "rev-vdW-DF2 single points on 4 structures in our DFT code, with a search for lower electronic states (157 atoms): 209 s on 16 vCPUs (AMD EPYC).", "RPBE single points on 4 structures in our DFT code, with a search for lower electronic states (157 atoms): 332 s on 16 vCPUs (AMD EPYC).", "HSE06-D3(BJ) single points on 4 structures in our DFT code, with a search for lower electronic states (157 atoms): 71 s on one H100.", "ωB97M-V single points on 4 structures in our DFT code, with a search for lower electronic states (157 atoms): 164 s on one H100.", "r²SCAN+rVV10 force constants by finite differences in our DFT code, 6 runs (43 to 157 atoms): 273 to 1,789 s each on 16 vCPUs (AMD EPYC, Intel Xeon, Intel Xeon 6975P-C).", "r²SCAN+rVV10 force constants by finite differences in our DFT code (15 atoms): 197 s on 8 vCPUs (Intel Xeon)."]}